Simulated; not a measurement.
{"formula": "CrV2O5", "space_group": "Cc", "property": "refractive index and optical absorption", "method": {"name": "r²SCAN+U by independent particles, moved to HSE06's gap, without excitons, local fields, phonons or spin–orbit coupling", "program": "dft", "known_error": "We have no test on magnets, and in our tests on 54 other crystals with direct gaps over 1.2 eV, it missed the refractive index measured below the gap by 3% on average."}, "notes": ["HSE06 can hold up moments and open a false gap in a compound that is really a metal, as many with one d electron or a mixed valence are.", "The onsets share the error of HSE06's gap. In our tests on 44 magnetic insulators of 3d metals, HSE06 missed the measured gap, mostly an edge of absorption, by 0.7 eV on average, and was usually too wide.", "Coordinates of k are in the reciprocal axes of the conventional cell.", "The remaining notes are on the crystal's structure and ground state.", "In our tests on oxides, the gap in r²SCAN with a U missed measured ones by 0.5 eV on average, and was about as often too wide as too narrow.", "r²SCAN+U can choose the wrong magnetic order, or give one to a crystal that really has none.", "With a U, an order of the d orbitals can distort a crystal far more than it really does."], "caution": "Some of these results are doubtful; see the notes after them.", "structure": {"cell": {"a": 10.005, "b": 5.05, "c": 6.926, "beta": 111.8}, "sites": [["Cr", "4a", 0, 0.0058, 0], ["V", "4a", 0.1311, 0.4931, 0.7244], ["V", "4a", 0.3659, 0.0012, 0.7731], ["O", "4a", 0.0001, 0.1999, 0.7453], ["O", "4a", 0.0776, 0.3398, 0.4437], ["O", "4a", 0.1855, 0.1605, 0.1575], ["O", "4a", 0.302, 0.3584, 0.8359], ["O", "4a", 0.4195, 0.1576, 0.5533]], "relaxed_in": "r²SCAN+U (U = 1 eV on Cr and 1 eV on V)", "starting_structure": "a calculated one from the Open Quantum Materials Database"}, "values": {"refractive_index_at_long_wavelengths": 2.59, "electronic_permittivity": 6.68, "refractive_index_at_589_nm": 3.51, "refractive_index_at_589_nm_by_polarisation": {"along c": 3.01, "along b": 3.13, "perpendicular to the bc plane": 4.27}, "birefringence_at_long_wavelengths": 0.392, "birefringence_at_589_nm": 1.258, "abbe_number": null, "onset_of_direct_absorption_at_1_per_μm_eV": 1.83, "onset_above_band_gap_eV": 0.01, "onset_of_direct_absorption_at_10_per_μm_eV": 2.12, "direct_absorption_at_589_nm_per_μm": 6.9, "efficiency_of_an_ideal_solar_cell_0.5_μm_thick_by_direct_absorption_percent": 26.2}, "ground_state": {"method": "r²SCAN+U", "program": "dft", "energy_above_hull_meV_per_atom": 0, "magnetic_order": "ferromagnetic"}, "notes_on_the_results": {"notes": ["Every transition is moved up by 1.24 eV, which makes the least direct gap 1.82 eV, as in HSE06. That is also its band gap.", "The transition across r²SCAN+U's least direct gap, at a point near k = (0, 0.43, 0), is weak: its Kane energy 2|p|²/m is 0.05 eV, as a mean over polarisations. No transition at that point up to 3.0 eV higher has a mean Kane energy of 1 eV.", "Some polarisation reaches 1 per μm at 1.82 eV, and at 1.91 eV all of them do, a spread of 0.09 eV. The first polarisation lies at 42° from a and the last at 18° from c, 88° apart.", "Up to 9 eV, the mean ε₂, smoothed by 0.1 eV, has peaks of 4.9 at 2.2 eV, 4.3 at 3.9 eV and 7.1 at 7.9 eV.", "Light of 589 nm lies above the direct gap, so the index there is the real part of a complex one, which we haven't tested and which can change fast with the wavelength. The mean index doesn't rise from 656 nm to 486, where it is 3.14 and 2.70, so it has no Abbe number.", "Sunlight (AM1.5G) offers 19.1 mA/cm² above the band gap of 1.82 eV, of which a film 500 nm thick on a mirror, with no reflection at its front, absorbs 18.7. With only the radiative loss of a perfect absorber with that gap, a film's efficiency would be 26.2%. That is as uncertain as the absorption near the edge.", "The shift exceeds the gap that it corrects, so the strength of the absorption near the edge is uncertain. Where that absorption is strong, the index is uncertain too, even at long wavelengths. In a magnet one shift for all transitions is crude, and those within an ion's own shell, which colour many such crystals, are missing.", "The remaining notes are on the crystal's structure and ground state.", "The crystal's relaxation began in space group C2/c with 16 atoms in the primitive cell, and didn't keep that symmetry."]}, "run_times": {"this_property": ["HSE06 single point with band energies (16 atoms, 48 k-points, bands at 7 k-points, spin-polarised): 3.5 min on 16 vCPUs (Intel Xeon).", "r²SCAN+U single point with independent-particle optics (16 atoms, 288 k-points, 144-point k-mesh for the optics, 146 bands, k·p interpolation between the k-points, spin-polarised): 78 s on 16 vCPUs (AMD EPYC).", "r²SCAN+U single point with independent-particle optics (16 atoms, 288 k-points, 1 k-point for the optics, 50 empty bands, spin-polarised): 81 s on 16 vCPUs (AMD EPYC).", "Together these used 98 vCPU-minutes."]}}